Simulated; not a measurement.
{"material": "amorphous SiO₂/largely crystalline HfO₂ with an oxide layer of 50% Cs and 50% Gd", "family": "dipole layers between amorphous silica and largely crystalline hafnia", "design": {"dopant": "Gd", "codopant": "Cs", "share": 50}, "added_cations_1e14_per_cm2": {"Cs": 3.63, "Gd": 3.63}, "method": "Learned potentials made this structure. NEP89 quenched the two films, and PET-MAD relaxed them, and then, with every mass set to 25 u, melted the middle of the stack at 5000 K, held it at 3200 K for 4.5 ps, cooled it to 1400 K in 9 ps and then to 100 K, and relaxed it. r²SCAN in VASP at 420 eV (PAW, Γ point, dipole correction) then relaxed it for up to 12 steps, towards 0.12 eV/Å. Atoms tagged 0 stayed where the potentials put them, and those tagged 2 moved as one body. A threshold shift is the vacuum step of a blank, which is the same stack with a layer of HfO₂, less this stack's. The learned potential is poor for open 4f shells, so it melted Y in place of Gd, and only the DFT relaxation tells the two apart. There Gd is trivalent, with its 4f electrons held in the core, so their levels are left out of the gap. Our DFT code has no PAW file of Eu, Gd or Yb with 4f in the core, so VASP calculated these cells. The undoped ones are our DFT code's.", "check_against_measurements": "This method missed its check: for six elements, differences between mean shifts were 0.32 V off, where 0.25 was allowed and predicting no change gives 0.44. That supports a large change's direction, and not its size. The other quantities are unchecked. No measured shift was compared for Cs. Measured with Gd alone, in other stacks: about −0.35 V from a cap of unknown dose, though +0.11 V without the gate's silicon overlayer (Caraveo-Frescas et al., Applied Physics Letters, 2012).", "limits": "There is no silicon channel, gate metal or fixed charge, and the layer was put at the interface by hand. The potentials have no explicit long-range electrostatics. PET-MAD's energies favour large dipoles more than r²SCAN's do, so it probably exaggerates differences between layers. The slab's free faces can set its gap. The melt's height is fixed by an assumed volume for each oxide, which the added thickness mostly repeats.", "note": "This is one small glass. Its step scatters from glass to glass by 0.6 to 1.2 V, depending on the layer, so only the mean of many is a prediction. A state's shares are of its weight inside VASP's PAW spheres, and another division would give other shares.", "zero_of_the_shifts": "The blank only adds HfO₂ to HfO₂, which should shift nothing, yet its vacuum step lies 0.26 ± 0.05 V from that of the stack with no layer, for an unknown cause. So the zero of these shifts is unsure by about that much, and those from the blank were mostly more negative than the measured ones.", "threshold_shift_of_all_cells_V": {"mean": -1.103, "standard_error": 0.09, "cells": 126, "mean_from_the_stack_with_no_layer": -0.842}, "r2SCAN": {"vacuum_step_hafnia_less_silica_eV": -0.292, "slab_gap_eV": 4.057, "highest_filled_state_shares": {"O": 0.89, "Si": 0.0, "Hf": 0.07, "Gd": 0.03, "Cs": 0.01}, "lowest_empty_state_shares": {"O": 0.48, "Si": 0.25, "Hf": 0.02, "Gd": 0.22, "Cs": 0.03}, "threshold_shift_V": -1.411, "largest_force_left_eV_per_angstrom": 0.268, "dopants": {"Cs": {"effective_coordination_number": 6.77, "oxygen_bond_angstrom": 3.204, "share_of_its_oxygens_on_Si": 0.4, "share_of_its_oxygens_on_Hf": 0.6}, "Gd": {"effective_coordination_number": 4.69, "oxygen_bond_angstrom": 2.252, "share_of_its_oxygens_on_Si": 0.35, "share_of_its_oxygens_on_Hf": 0.65}}, "Si_O_Si_bridges": 45, "oxygens_on_one_Si": 6, "O_O_bonds": 0}, "structure_from_the_learned_potentials": {"cell_angstrom": [10.5, 10.5, 30.0], "elements": "O O O O O Si Si Si Si O Si Si O O O O O O O O Si Si O O Si Si O O O O Si O O Si Si O O Si O O Si Si Si Si O Si O O O O O O Si Si O O O Si O O O O O Si O O O O O Si O O Hf O Hf Hf Hf Hf O O O O O O O O O O O Hf O O O O O O O O O O O O O O Hf Hf Hf O O O O O Hf Hf Hf O O O O O Hf Hf Hf Hf Hf Hf O Hf O Hf Hf O O O O O Hf Hf O O Hf O O O Gd O Cs Cs Cs O O Gd Cs Gd O O Gd O O O", "tags": "0110100111100100111001010110001111000011111110111000011100000000001110012211112111212112212221211212122112122121212112121221222211221111212221121111111111111111", "positions_angstrom": [[1.5, 6.109, 8.7], [9.097, 2.047, 12.229], [0.072, 10.277, 11.774], [9.453, 1.032, 5.373], [10.248, 7.479, 12.26], [4.208, 8.184, 6.378], [9.647, 2.476, 6.168], [9.081, 6.402, 11.666], [0.55, 8.707, 11.483], [4.206, 9.582, 11.024], [6.802, 4.566, 9.51], [3.072, 6.487, 8.566], [7.533, 4.379, 8.069], [9.068, 4.85, 12.356], [8.498, 3.562, 5.754], [2.8, 2.696, 7.692], [2.538, 1.412, 10.108], [0.437, 2.429, 10.706], [4.403, 7.994, 13.062], [9.347, 2.106, 7.731], [7.524, 4.675, 6.483], [8.248, 3.455, 11.943], [7.769, 8.031, 7.811], [2.787, 3.969, 10.845], [6.704, 9.218, 7.841], [0.155, 6.973, 9.077], [7.739, 7.113, 12.135], [3.265, 4.152, 5.608], [8.193, 6.123, 6.098], [9.105, 8.671, 5.571], [2.0, 2.576, 11.084], [6.912, 3.06, 12.783], [9.121, 0.641, 9.884], [6.127, 1.563, 12.694], [9.963, 10.041, 5.884], [0.976, 9.902, 5.365], [5.645, 8.907, 6.656], [2.952, 1.328, 8.556], [5.9, 1.082, 11.085], [2.096, 2.192, 12.668], [4.215, 4.812, 10.697], [3.507, 9.139, 12.45], [9.957, 1.185, 11.147], [3.224, 1.486, 13.654], [9.622, 6.217, 10.1], [2.338, 2.895, 6.135], [6.754, 0.443, 13.571], [3.737, 6.335, 10.061], [5.259, 3.961, 9.763], [3.351, 7.867, 7.731], [0.69, 3.065, 6.003], [9.98, 10.101, 7.506], [4.397, 5.188, 6.246], [5.168, 0.033, 10.089], [6.029, 9.283, 9.379], [4.647, 2.105, 13.252], [5.934, 4.643, 6.043], [2.359, 10.478, 5.98], [3.961, 5.355, 7.814], [3.424, 9.337, 5.558], [2.252, 0.192, 7.612], [2.692, 1.472, 5.385], [4.458, 0.77, 8.82], [8.807, 7.499, 6.704], [10.143, 7.243, 7.568], [4.354, 6.725, 5.631], [0.538, 8.357, 9.89], [6.669, 6.105, 9.843], [7.825, 3.654, 10.414], [9.003, 0.622, 8.288], [7.481, 0.161, 7.858], [2.027, 8.552, 12.091], [3.997, 5.059, 24.206], [5.147, 3.308, 24.631], [8.278, 8.598, 20.398], [5.612, 3.518, 19.166], [0.414, 6.9, 18.805], [0.072, 10.394, 18.64], [10.397, 3.317, 24.635], [1.38, 7.131, 17.056], [4.452, 5.324, 19.709], [1.583, 3.249, 21.046], [2.705, 3.315, 24.582], [9.423, 5.514, 18.44], [5.468, 5.059, 22.817], [9.253, 3.503, 20.226], [9.464, 6.898, 20.626], [5.467, 8.561, 22.815], [10.394, 10.316, 24.63], [5.525, 10.194, 19.323], [7.952, 10.315, 24.581], [7.994, 8.564, 22.623], [5.468, 1.562, 22.812], [6.812, 10.232, 20.986], [2.703, 10.312, 24.578], [9.359, 3.26, 16.436], [9.466, 1.653, 18.678], [2.747, 1.567, 22.623], [6.541, 1.527, 19.112], [2.745, 8.566, 22.618], [0.055, 0.121, 16.634], [5.144, 10.311, 24.628], [5.142, 6.809, 24.63], [3.739, 2.852, 19.625], [5.697, 6.807, 18.937], [1.333, 10.317, 23.105], [2.542, 1.503, 20.545], [7.996, 5.063, 22.626], [10.393, 6.814, 24.631], [4.875, 6.972, 17.16], [7.951, 6.818, 24.581], [6.819, 8.633, 18.877], [6.586, 3.311, 23.106], [8.2, 1.667, 20.383], [1.336, 3.318, 23.107], [1.438, 10.303, 21.058], [6.885, 5.112, 18.803], [7.997, 1.567, 22.624], [6.835, 6.849, 20.874], [7.954, 3.315, 24.582], [2.626, 4.887, 20.418], [3.995, 8.56, 24.204], [9.246, 8.564, 24.209], [8.281, 5.263, 20.379], [6.582, 6.811, 23.106], [9.249, 5.064, 24.21], [2.701, 6.816, 24.574], [4.0, 1.561, 24.206], [1.333, 4.976, 18.975], [10.212, 3.614, 18.215], [6.584, 10.312, 23.105], [0.217, 8.566, 22.819], [3.99, 0.011, 20.581], [4.362, 10.416, 17.625], [9.28, 10.38, 20.406], [6.78, 3.36, 20.942], [9.249, 1.566, 24.21], [2.726, 8.776, 20.586], [0.219, 1.57, 22.819], [2.746, 5.061, 22.621], [1.331, 6.815, 23.102], [1.352, 3.011, 17.129], [4.264, 8.236, 19.419], [0.217, 5.065, 22.817], [3.226, 8.339, 17.327], [4.846, 5.333, 12.059], [9.438, 8.155, 15.413], [6.454, 4.932, 15.264], [2.512, 5.784, 13.817], [1.643, 8.819, 18.92], [2.681, 1.78, 15.134], [3.313, 1.967, 17.312], [7.245, 0.994, 16.248], [0.348, 1.974, 15.608], [3.221, 10.389, 13.433], [9.573, 8.541, 18.621], [5.755, 7.298, 11.351], [1.863, 6.834, 20.787], [5.129, 3.147, 17.295], [1.801, 1.025, 18.778]]}, "structure_after_r2SCAN": {"cell_angstrom": [10.5, 10.5, 30.0], "elements": "O O O O O Si Si Si Si O Si Si O O O O O O O O Si Si O O Si Si O O O O Si O O Si Si O O Si O O Si Si Si Si O Si O O O O O O Si Si O O O Si O O O O O Si O O O O O Si O O Hf O Hf Hf Hf Hf O O O O O O O O O O O Hf O O O O O O O O O O O O O O Hf Hf Hf O O O O O Hf Hf Hf O O O O O Hf Hf Hf Hf Hf Hf O Hf O Hf Hf O O O O O Hf Hf O O Hf O O O Gd O Cs Cs Cs O O Gd Cs Gd O O Gd O O O", "tags": "0110100111100100111001010110001111000011111110111000011100000000001110012211112111212112212221211212122112122121212112121221222211221111212221121111111111111111", "positions_angstrom": [[1.5, 6.109, 8.7], [9.181, 2.142, 12.226], [0.09, 10.344, 11.723], [9.453, 1.032, 5.373], [10.294, 7.58, 12.21], [4.208, 8.184, 6.378], [9.647, 2.476, 6.168], [9.147, 6.47, 11.67], [0.61, 8.783, 11.436], [4.286, 9.8, 11.12], [6.816, 4.614, 9.513], [3.072, 6.487, 8.566], [7.533, 4.379, 8.069], [9.12, 4.909, 12.353], [8.498, 3.562, 5.754], [2.8, 2.696, 7.692], [2.51, 1.424, 10.086], [0.404, 2.504, 10.564], [4.461, 8.14, 13.095], [9.347, 2.106, 7.731], [7.524, 4.675, 6.483], [8.289, 3.53, 11.926], [7.769, 8.031, 7.811], [2.8, 4.002, 10.794], [6.704, 9.218, 7.841], [0.176, 6.999, 9.073], [7.787, 7.159, 12.132], [3.265, 4.152, 5.608], [8.193, 6.123, 6.098], [9.105, 8.671, 5.571], [1.961, 2.643, 10.984], [6.943, 3.094, 12.729], [9.102, 0.664, 9.882], [6.16, 1.606, 12.499], [9.963, 10.041, 5.884], [0.976, 9.902, 5.365], [5.645, 8.907, 6.656], [2.952, 1.328, 8.556], [6.149, 1.136, 10.885], [1.983, 2.18, 12.546], [4.222, 4.863, 10.724], [3.551, 9.273, 12.496], [9.973, 1.249, 11.105], [3.243, 1.61, 13.466], [9.649, 6.255, 10.102], [2.338, 2.895, 6.135], [6.692, 0.489, 13.444], [3.745, 6.369, 10.051], [5.285, 4.012, 9.794], [3.351, 7.867, 7.731], [0.69, 3.065, 6.003], [9.98, 10.101, 7.506], [4.397, 5.188, 6.246], [5.244, 0.084, 10.058], [6.01, 9.267, 9.365], [4.594, 2.098, 12.761], [5.934, 4.643, 6.043], [2.359, 10.478, 5.98], [3.961, 5.355, 7.814], [3.424, 9.337, 5.558], [2.252, 0.192, 7.612], [2.692, 1.472, 5.385], [4.458, 0.77, 8.82], [8.807, 7.499, 6.704], [10.143, 7.243, 7.568], [4.354, 6.725, 5.631], [0.579, 8.399, 9.844], [6.692, 6.161, 9.811], [7.876, 3.728, 10.399], [9.003, 0.622, 8.288], [7.481, 0.161, 7.858], [2.099, 8.714, 12.019], [4.191, 6.116, 23.559], [5.341, 4.366, 23.984], [8.473, 9.618, 19.776], [5.791, 4.599, 18.593], [0.627, 7.928, 18.158], [0.24, 11.418, 18.074], [10.59, 4.375, 23.988], [1.6, 8.153, 16.448], [4.639, 6.379, 19.115], [1.753, 4.314, 20.409], [2.898, 4.373, 23.935], [9.653, 6.531, 17.795], [5.661, 6.117, 22.17], [9.442, 4.557, 19.596], [9.644, 7.917, 20.002], [5.66, 9.618, 22.167], [10.587, 11.374, 23.983], [5.716, 11.218, 18.757], [8.145, 11.373, 23.933], [8.187, 9.622, 21.976], [5.662, 2.62, 22.165], [6.998, 11.27, 20.366], [2.896, 11.37, 23.93], [9.536, 4.253, 15.851], [9.652, 2.698, 18.088], [2.94, 2.625, 21.975], [6.704, 2.586, 18.536], [2.938, 9.624, 21.971], [0.123, 1.106, 16.085], [5.338, 11.369, 23.98], [5.335, 7.867, 23.982], [3.937, 3.913, 19.071], [5.865, 7.874, 18.36], [1.526, 11.375, 22.457], [2.705, 2.564, 19.941], [8.189, 6.121, 21.978], [10.586, 7.871, 23.984], [5.06, 8.016, 16.579], [8.144, 7.875, 23.933], [7.019, 9.672, 18.259], [6.779, 4.369, 22.458], [8.385, 2.723, 19.753], [1.529, 4.375, 22.459], [1.607, 11.357, 20.414], [7.066, 6.184, 18.195], [8.19, 2.624, 21.977], [7.028, 7.907, 20.252], [8.148, 4.372, 23.935], [2.807, 5.938, 19.787], [4.188, 9.618, 23.556], [9.439, 9.622, 23.561], [8.474, 6.298, 19.759], [6.775, 7.869, 22.459], [9.442, 6.121, 23.562], [2.894, 7.874, 23.926], [4.194, 2.619, 23.559], [1.571, 5.999, 18.296], [10.428, 4.633, 17.585], [6.777, 11.37, 22.458], [0.41, 9.624, 22.171], [4.139, 1.073, 19.94], [4.613, 11.473, 17.064], [9.438, 11.419, 19.775], [6.989, 4.437, 20.315], [9.442, 2.624, 23.562], [2.897, 9.838, 19.93], [0.412, 2.628, 22.172], [2.94, 6.119, 21.973], [1.524, 7.873, 22.455], [1.546, 4.048, 16.418], [4.476, 9.307, 18.833], [0.41, 6.123, 22.169], [3.442, 9.473, 16.588], [4.878, 5.415, 12.061], [9.224, 9.247, 14.885], [7.148, 5.908, 15.04], [3.08, 6.138, 14.713], [1.855, 9.913, 18.249], [2.84, 2.233, 14.866], [3.52, 2.981, 16.808], [7.411, 2.04, 15.752], [0.49, 2.878, 14.972], [3.217, 10.476, 13.567], [9.786, 9.556, 18.048], [5.771, 7.381, 11.35], [2.046, 7.886, 20.106], [5.307, 4.273, 16.72], [1.928, 2.13, 18.187]]}, "run_times": ["melt and quench of 2 cells with the learned potential PET-MAD, 64 runs (160 atoms): 2,176 to 5,678 s each on 4 vCPUs (AMD EPYC, Intel Xeon).", "r²SCAN relaxation in VASP, 126 runs (160 atoms): 1,190 to 7,216 s each on 16 vCPUs (AMD EPYC, Intel Xeon).", "HSE06 single point in VASP, 4 runs (160 atoms): 1,273 to 1,780 s each on 16 vCPUs (AMD EPYC, Intel Xeon)."]}